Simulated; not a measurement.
{"formula": "C24H40N2Si2", "space_group": "P-1", "property": "Bader charges", "method": {"name": "r²SCAN+rVV10, with Bader's analysis of the density", "program": "our DFT code", "known_error": "In our tests on over 100 crystals, our DFT code's and VASP's mean charges of an element differed by 0.01 e in the median, and by about 0.3 e at most, in perchlorates, where our DFT code's match a calculation with all the electrons."}, "notes": ["Sites are numbered by element in the order of the structure's list, and are given only where an element's atoms differ by 0.05 e or more.", "A Bader charge is not an oxidation state: in a salt it's usually smaller, and in an alloy it also counts how the atoms share the space.", "Our own script averages the atoms' charges, and gives any maximum of the density on a bond between two like atoms of a non-metal or metalloid to those atoms.", "The remaining notes are on the crystal's structure and ground state.", "In a crystal of molecules, the gap in r²SCAN+rVV10 was typically 35 to 45% narrower than by G₀W₀ in our tests."], "structure": {"cell": {"a": 6.939, "b": 7.547, "c": 12.827, "alpha": 96.33, "beta": 88.56, "gamma": 114.3}, "sites": [["N", "2i", 0.225, 0.442, 0.4758], ["H", "2i", 0.0275, 0.1586, 0.8751], ["H", "2i", 0.0514, 0.476, 0.8417], ["H", "2i", 0.0603, 0.4792, 0.2694], ["H", "2i", 0.0902, 0.6812, 0.5641], ["H", "2i", 0.0513, 0.3449, 0.1468], ["H", "2i", 0.0978, 1.0054, 0.6358], ["H", "2i", 0.0841, 0.7743, 0.3571], ["H", "2i", 0.1204, 0.0904, 0.1689], ["H", "2i", 0.1874, 0.9855, 0.0517], ["H", "2i", 0.1969, 0.6538, 0.0006], ["H", "2i", 0.3528, 0.8616, 0.3948], ["H", "2i", 0.2937, 0.9422, 0.7545], ["H", "2i", 0.3042, 0.4804, 0.0093], ["H", "2i", 0.3542, 0.9181, 0.8833], ["H", "2i", 0.3748, 0.3026, 0.8101], ["H", "2i", 0.3944, 0.7698, 0.7768], ["H", "2i", 0.456, 0.6072, 0.2955], ["H", "2i", 0.4348, 0.772, 0.5581], ["H", "2i", 0.4478, 0.4484, 0.1822], ["H", "2i", 0.4733, 0.7316, 0.0163], ["Si", "2i", 0.3171, 0.8953, 0.2084], ["C", "2i", 0.049, 0.1127, 0.3943], ["C", "2i", 0.0523, 0.2921, 0.4347], ["C", "2i", 0.0767, 0.4902, 0.1852], ["C", "2i", 0.1322, 0.9582, 0.1314], ["C", "2i", 0.2347, 0.083, 0.3958], ["C", "2i", 0.2395, 0.8945, 0.3516], ["C", "2i", 0.2952, 0.6412, 0.1591], ["C", "2i", 0.319, 0.6273, 0.0398], ["C", "2i", 0.4047, 0.4158, 0.4773], ["C", "2i", 0.4154, 0.2401, 0.4383], ["C", "2i", 0.4064, 0.9172, 0.8022], ["C", "2i", 0.4661, 0.5974, 0.2099]], "relaxed_in": "r²SCAN+rVV10", "starting_structure": "a measured one from the Crystallography Open Database"}, "values": {"mean_charges_e": {"N": -1.3, "H": 0.02, "Si": 2.89, "C": -0.16}, "charges_of_unlike_sites_e": {"H1": 0.01, "H2": -0.01, "H3": 0.01, "H4": 0.08, "H5": 0.0, "H6": 0.04, "H7": 0.04, "H8": 0.03, "H9": 0.01, "H10": 0.01, "H11": 0.03, "H12": 0.02, "H13": 0.0, "H14": 0.02, "H15": -0.01, "H16": 0.03, "H17": 0.01, "H18": 0.07, "H19": 0.0, "H20": -0.01, "C1": -0.05, "C2": 0.55, "C3": -0.03, "C4": -0.79, "C5": -0.02, "C6": -0.68, "C7": -0.62, "C8": -0.03, "C9": 0.55, "C10": -0.04, "C11": -0.79, "C12": -0.02}, "mean_basin_volumes_Å3": {"N": 16.2, "H": 7.3, "Si": 4.6, "C": 10.7}}, "ground_state": {"method": "r²SCAN+rVV10", "program": "our DFT code", "energy_above_hull_meV_per_atom": 132, "magnetic_order": "none"}, "notes_on_the_results": {"notes": ["The basins leave out 3% of the cell, where the density is under 0.001 electrons per bohr³.", "The remaining notes are on the crystal's structure and ground state.", "Its volume ends 5% smaller than in the measured structure from which it began. The calculation leaves out thermal and zero-point expansion."]}, "run_times": {"this_property": ["Our DFT code, r²SCAN+rVV10 single point with Bader charges (68 atoms, 80 k-points): 44 s on 16 vCPUs (AMD EPYC)."]}}